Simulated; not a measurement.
{"series": "O2* → 2 O* on Ru(0001)", "what_changes": "the layer that covers the face", "about": "These values are gathered from the members' own records, and the series may have further members that aren't given here. A pair of members is compared in the methods that have both. The methods disagree on it if two put it in opposite orders, each by more than any stated margin, and it's otherwise too close to tell if one is within that margin. Signs are counted likewise. A percentage is null where the mean size is within the margin. Agreement between methods doesn't show that they're right.", "quantities": [{"quantity": "the top above the free molecule, in eV", "methods_and_checks": ["Plane-wave PAW DFT. rev-vdW-DF2 made the structures and vibrations, from starts that learned potentials proposed, and r²SCAN+rVV10, optB88-vdW and RPBE are single points on those structures. optB88-vdW is close kin to rev-vdW-DF2, so their agreement shows little. RPBE has no dispersion, so it binds large fragments too weakly, to the slab and to each other. A star marks what is adsorbed. Energies are electronic, with no zero-point energy unless they say so. PET-MAD ran with D3 dispersion. A covered cell keeps its whole layer, and no barrier to getting through that is counted. Against 15 barriers of small molecules on Ru, Rh, Ir and NiAl, derived from measurements (three are those of functionals that match molecular beams, one of them RPBE), the mean absolute error was 0.41 eV (46% of the mean size) in rev-vdW-DF2, 0.50 (55%) in r²SCAN+rVV10, 0.35 (39%) in optB88-vdW and 0.16 (18%) in RPBE. On average rev-vdW-DF2 put the 7 from the gas 0.56 eV (77%) too low, the 5 splittings on the surface 0.29 eV (31%) too low and the 3 recombinations 0.28 eV (22%) too high. In rev-vdW-DF2, 29 differences between them of over 0.2 eV (0.87 on average) were 58% off, and 86% had the right sign. So rev-vdW-DF2 missed our pass mark (0.2 eV and 25%, with differences under 50% off and 85% right in sign). RPBE met it. Trends between faces are barely tested. No measured case had a halogen, a precursor or a large ligand, or was on Mo or a silicide. That check is of clean faces. Among spectators only two values were checked, water's binding among O on Ru and CO's barrier to burning among O on Rh (with 0.44 of a layer, against the measured 0.5), and the mean absolute error was 0.18 eV (20% of the mean size) in rev-vdW-DF2, 0.33 (37%) in r²SCAN+rVV10, 0.18 (21%) in optB88-vdW and 0.27 (30%) in RPBE. These are too few for a pass."], "members": [{"member": "cymene*, 1 in the cell, or 0.6 a nm² (cymene is p-cymene, C10H14)", "note": "On the lowest proposed path DFT found no saddle, and its start relaxed straight to the products. Its own record lists doubts.", "r²SCAN+rVV10": -2.45, "optB88-vdW": -2.6, "RPBE": -1.62}, {"member": "(Cp)*, 2 in the cell, or 1.3 a nm² (Cp is cyclopentadienyl, C5H5)", "note": "Its own record lists doubts.", "rev-vdW-DF2": -2.37, "r²SCAN+rVV10": -2.3, "optB88-vdW": -2.42, "RPBE": -1.55}, {"member": "(EtCp)*, 2 in the cell, or 1.3 a nm² (EtCp is ethylcyclopentadienyl, C7H9)", "note": "On the lowest proposed path DFT found no saddle, and its start relaxed straight to the products. Its own record lists doubts.", "optB88-vdW": -2.69, "RPBE": -1.68}, {"member": "PhEt*, 2 in the cell, or 1.3 a nm² (PhEt is ethylbenzene, C8H10)", "note": "On the lowest proposed path DFT found no saddle, and its start relaxed straight to the products. Its own record lists doubts.", "r²SCAN+rVV10": -2.46, "optB88-vdW": -2.67, "RPBE": -1.66}, {"member": "chd*, 2 in the cell, or 1.3 a nm² (chd is 1,3-cyclohexadiene, C6H8)", "note": "The saddle's mode hardly changes the reacting O–O distance, so it's mainly another motion, such as a turn, a slide or an approach to the slab. Its own record lists doubts.", "rev-vdW-DF2": -2.34, "r²SCAN+rVV10": -2.31, "optB88-vdW": -2.38, "RPBE": -1.49}, {"member": "cod*, 2 in the cell, or 1.3 a nm² (cod is 1,5-cyclooctadiene, C8H12)", "note": "On the lowest proposed path DFT found no saddle, and its start relaxed straight to the products. Its own record lists doubts.", "rev-vdW-DF2": -2.41, "r²SCAN+rVV10": -2.28, "optB88-vdW": -2.41, "RPBE": -1.58}, {"member": "dmbd*, 2 in the cell, or 1.3 a nm² (dmbd is 2,3-dimethylbutadiene, C6H10)", "note": "Its own record lists doubts.", "rev-vdW-DF2": -2.29, "r²SCAN+rVV10": -2.19, "optB88-vdW": -2.36, "RPBE": -1.49}, {"member": "dmpd*, 2 in the cell, or 1.3 a nm² (dmpd is 2,4-dimethylpentadienyl, C7H11)", "note": "On the lowest proposed path DFT found no saddle, and its start relaxed straight to the products. Its own record lists doubts.", "r²SCAN+rVV10": -2.52, "optB88-vdW": -2.72, "RPBE": -1.73}, {"member": "hfac*, 2 in the cell, or 1.3 a nm² (hfac is hexafluoroacetylacetonate, C5HO2F6)", "note": "In DFT a rough band between a minimum of the reactants and one of the products showed no saddle above both, so the top is the highest minimum on it. Its own record lists doubts.", "rev-vdW-DF2": -2.22, "r²SCAN+rVV10": -2.17, "optB88-vdW": -2.27, "RPBE": -1.35}, {"member": "(Cp)*, 3 in the cell, or 1.9 a nm² (Cp is cyclopentadienyl, C5H5)", "note": "The saddle's mode hardly changes the reacting O–O distance, so it's mainly another motion, such as a turn, a slide or an approach to the slab. Its own record lists doubts.", "rev-vdW-DF2": -2.2, "r²SCAN+rVV10": -2.16, "optB88-vdW": -2.27, "RPBE": -1.38}, {"member": "(EtCp)*, 3 in the cell, or 1.9 a nm² (EtCp is ethylcyclopentadienyl, C7H9)", "note": "On the lowest proposed path DFT found no saddle, and its start relaxed straight to the products. Its own record lists doubts.", "r²SCAN+rVV10": -2.52, "RPBE": -1.22}, {"member": "(MeCp)*, 3 in the cell, or 1.9 a nm² (MeCp is methylcyclopentadienyl, C6H7)", "note": "On the lowest proposed path DFT found no saddle, and its start relaxed straight to the products. Its own record lists doubts.", "r²SCAN+rVV10": -2.56, "optB88-vdW": -2.72, "RPBE": -1.81}, {"member": "Me-amd*, 3 in the cell, or 1.9 a nm² (Me-amd is N,N'-dimethylacetamidinate, C4H9N2)", "note": "On the lowest proposed path DFT found no saddle, and its start relaxed straight to the products. Its own record lists doubts.", "r²SCAN+rVV10": -2.37, "optB88-vdW": -2.7, "RPBE": -1.84}, {"member": "acac*, 3 in the cell, or 1.9 a nm² (acac is acetylacetonate, C5H7O2)", "note": "On the lowest proposed path DFT found no saddle, and its start relaxed straight to the products. Its own record lists doubts.", "rev-vdW-DF2": -2.28, "r²SCAN+rVV10": -2.19, "optB88-vdW": -2.4, "RPBE": -1.38}, {"member": "chd*, 3 in the cell, or 1.9 a nm² (chd is 1,3-cyclohexadiene, C6H8)", "note": "On the lowest proposed path DFT found no saddle, and its start relaxed straight to the products. Its own record lists doubts.", "r²SCAN+rVV10": -2.21, "optB88-vdW": -2.59, "RPBE": -1.63}, {"member": "CH2CHCHCH2*, 2 in the cell, or 2.0 a nm²", "note": "On the lowest proposed path DFT found no saddle, and its start relaxed straight to the products. Its own record lists doubts.", "optB88-vdW": -2.79, "RPBE": -1.79}, {"member": "tmm*, 2 in the cell, or 2.0 a nm² (tmm is trimethylenemethane, C4H6)", "note": "On the lowest proposed path DFT found no saddle, and its start relaxed straight to the products. Its own record lists doubts.", "rev-vdW-DF2": -2.48, "r²SCAN+rVV10": -2.46, "optB88-vdW": -2.52, "RPBE": -1.57}, {"member": "acac*, 4 in the cell, or 2.5 a nm² (acac is acetylacetonate, C5H7O2)", "note": "On the lowest proposed path DFT found no saddle, and its start relaxed straight to the products. Its own record lists doubts.", "rev-vdW-DF2": -2.25, "r²SCAN+rVV10": -2.28, "optB88-vdW": -2.39, "RPBE": -1.61}, {"member": "C2H5*, 3 in the cell, or 2.9 a nm²", "note": "On the lowest proposed path DFT found no saddle, and its start relaxed straight to the products. Its own record lists doubts. ", "rev-vdW-DF2": -2.01, "r²SCAN+rVV10": -1.88, "optB88-vdW": -2.28, "RPBE": -1.09}, {"member": "CH2CHCH2*, 3 in the cell, or 2.9 a nm²", "note": "On the lowest proposed path DFT found no saddle, and its start relaxed straight to the products. Its own record lists doubts.", "RPBE": -1.59}, {"member": "PF3*, 3 in the cell, or 2.9 a nm²", "note": "The saddle's mode hardly changes the reacting O–O distance, so it's mainly another motion, such as a turn, a slide or an approach to the slab. Its own record lists doubts.", "rev-vdW-DF2": -2.02, "r²SCAN+rVV10": -1.98, "optB88-vdW": -2.08, "RPBE": -1.19}, {"member": "tmm*, 3 in the cell, or 2.9 a nm² (tmm is trimethylenemethane, C4H6)", "note": "On the lowest proposed path DFT found no saddle, and its start relaxed straight to the products. Its own record lists doubts.", "rev-vdW-DF2": -2.34, "r²SCAN+rVV10": -2.35, "optB88-vdW": -2.37, "RPBE": -1.15}, {"member": "Me-amd*, 5 in the cell, or 3.1 a nm² (Me-amd is N,N'-dimethylacetamidinate, C4H9N2)", "note": "Its own record lists doubts.", "rev-vdW-DF2": -2.52, "r²SCAN+rVV10": -2.46, "optB88-vdW": -2.6, "RPBE": -1.41}, {"member": "C2H5*, 6 in the cell, or 5.9 a nm²", "note": "In DFT a rough band between a minimum of the reactants and one of the products showed no saddle above both, so the top is the highest minimum on it. Its own record lists doubts.", "rev-vdW-DF2": -1.89, "r²SCAN+rVV10": -1.82, "optB88-vdW": -2.0, "RPBE": -0.87}, {"member": "CH3*, 6 in the cell, or 5.9 a nm²", "note": "Its own record lists doubts.", "rev-vdW-DF2": -2.28, "r²SCAN+rVV10": -2.08, "optB88-vdW": -2.48, "RPBE": -1.52}, {"member": "CO*, 6 in the cell, or 5.9 a nm²", "note": "On the lowest proposed path DFT found no saddle, and its start relaxed straight to the products. Its own record lists doubts.", "rev-vdW-DF2": -2.18, "r²SCAN+rVV10": -2.16, "optB88-vdW": -2.21, "RPBE": -1.21}, {"member": "Cl*, 6 in the cell, or 5.9 a nm²", "note": "Its own record lists doubts.", "rev-vdW-DF2": -1.77, "r²SCAN+rVV10": -1.63, "optB88-vdW": -1.86, "RPBE": -0.87}, {"member": "O*, 6 in the cell, or 5.9 a nm²", "note": "On the lowest proposed path DFT found no saddle, and its start relaxed straight to the products. Its own record lists doubts.", "rev-vdW-DF2": -1.99, "r²SCAN+rVV10": -1.87, "optB88-vdW": -2.01, "RPBE": -1.07}, {"member": "CO*, 10 in the cell, or 9.8 a nm²", "note": "Its own record lists doubts.", "rev-vdW-DF2": -1.76, "r²SCAN+rVV10": -1.68, "optB88-vdW": -1.84, "RPBE": -0.6}, {"member": "O*, 12 in the cell, or 11.8 a nm²", "note": "Its own record lists doubts.", "rev-vdW-DF2": -0.91, "r²SCAN+rVV10": -0.84, "optB88-vdW": -0.93, "RPBE": 0.01}]}]}